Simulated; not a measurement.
{"formula": "TlBr", "space_group": "Pm-3m", "property": "the optical frequencies, with the atoms that move in each", "method": {"name": "lattice dynamics at Γ, starting from the crystal as relaxed in revTPSS", "program": "VASP 6.6.1", "run_in": "revTPSS", "as_run": ["VASP calculated the vibrations at Γ from displacements in revTPSS, for the relaxed crystal."], "in_general": "The harmonic frequencies at the zone centre of the primitive cell are calculated in the ground state's own method and magnetic order, for a metal or an insulator. They leave out the longitudinal shift, anharmonicity and the rest of the zone, so they can't show that a crystal is stable. Against 15 or more crystals' measurements, r²SCAN's and HSE06's highest frequency was typically 2 or 3% off, more if soft. Our DFT code gives the force constants, or VASP the forces on displaced atoms, from which our own scripts take them. The scripts impose the crystal's symmetry and the acoustic sum rule, and find the modes."}, "notes": ["VASP calculated the vibrations at Γ from displacements in revTPSS, for the relaxed crystal."], "structure": {"cell": {"a": 3.96}, "sites": [["Tl", "1a", 0, 0, 0], ["Br", "1b", 0.5, 0.5, 0.5]], "relaxed_in": "revTPSS", "starting_structure": "a measured one from the Crystallography Open Database"}, "values": {"lowest_optical_vibration_at_Γ_in_cm⁻¹": 45, "highest_vibration_at_Γ_without_the_longitudinal_shift_in_cm⁻¹": 45}, "notes_on_the_results": {"notes": ["Optical vibrations at Γ in cm⁻¹: 45 (×3). Its kinetic energy is 72% Br and 28% Tl. In a polar crystal these are the transverse frequencies.", "Each element's frequency in cm⁻¹, if one of its atoms moved in every primitive cell, all in step, with the other atoms held, as a root mean square over sites and directions: Tl 24 and Br 38. That leaves out the forces between an atom and its own copies, the nearest 4.0 Å away, so an atom that moved alone could be far faster. The root mean square of all the frequencies at Γ, with the three acoustic ones as zero, is 32 cm⁻¹."]}, "run_times": {"this_calculation": ["VASP, revTPSS forces in one displaced cell for Γ phonons, 2 runs (2 atoms, 256 k-points): 19 to 23 s each on 16 vCPUs."]}}